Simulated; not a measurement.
{"formula": "MgNi4O8", "space_group": "R-3m", "property": "band gap and magnetic moments under pressure", "method": {"name": "r²SCAN+U (U = 2.4 eV on Ni), from cells of slightly less and more volume with the shape and atoms relaxed, at 0 K", "program": "dft", "known_error": "In our tests of r²SCAN on nine mostly stiff crystals without moments, the gap's dE/d ln V was on average 1.0 eV from the measured one and its dE/dP 7 meV per GPa, though a soft crystal's error per GPa can be many times that, and those tests say nothing of a magnet's slopes."}, "notes": ["The remaining notes are on the crystal's structure and ground state.", "In our tests on oxides of divalent Mn or Ni, the gap in r²SCAN with a U was mostly too narrow, by up to 1.8 eV.", "r²SCAN+U can choose the wrong magnetic order, or give one to a crystal that really has none."], "structure": {"cell": {"a": 5.65, "c": 14.648}, "sites": [["Mg", "3a", 0, 0, 0], ["Ni", "3b", 0, 0, 0.5], ["Ni", "9d", 0.5, 0, 0.5], ["O", "6c", 0, 0, 0.2312], ["O", "18h", 0.154, 0.846, 0.098]], "relaxed_in": "r²SCAN+U (U = 2.4 eV on Ni)", "starting_structure": "a calculated one from the Materials Project"}, "values": {"gap_slope_with_pressure_meV_per_GPa": -11.9, "gap_slope_with_log_volume_eV": 1.26, "least_direct_gap_slope_with_log_volume_eV": 1.28, "log_moment_slope_with_log_volume": -0.1, "hydrostatic_bulk_modulus_GPa": 106}, "ground_state": {"method": "r²SCAN+U", "program": "dft", "energy_above_hull_meV_per_atom": 55, "band_gap_eV": 0.78, "magnetic_order": "antiferromagnetic"}, "notes_on_the_results": {"notes": ["With 2% less and more volume (steps of 0.02 in ln V), and the shape and atoms relaxed, in the same magnetic order, the pressure changes by +2.22 and −2.03 GPa, which is a bulk modulus of 106 GPa. Each 1% of volume changes a by 0.18% and c by 0.65%.", "The r²SCAN+U gap changes by −27 meV when squeezed and by +24 meV when stretched, so dE/d ln V is 1.26 eV and dE/dP is −11.9 meV per GPa.", "The gap stays direct, so the least direct gap has nearly the same slope.", "The integral of the spin density's size, which is 0.17 μB per atom, changes by +0.21% when squeezed and by −0.20% when stretched, so d ln m/d ln V is −0.10."]}, "run_times": {"this_property": ["r²SCAN+U relaxation in a fixed cell, 7 runs (26 atoms, 150 k-points, spin-polarised): from 34 s (2 steps) to 65 s (4 steps) on 16 vCPUs, summing to 6.0 min.", "r²SCAN+U single point with band energies, 3 runs (26 atoms, 150 k-points, bands at 58 k-points, spin-polarised): 20 to 33 s each on 16 vCPUs (AMD EPYC), summing to 83 s.", "Together these used 2.0 vCPU-hours."]}}